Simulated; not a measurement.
{"subject": "Diffusion of P along the Σ3 (110) twist boundary of Mo (bcc)", "series": ["Solutes and the host's own atoms diffusing along the Σ3 (110) twist boundary of Mo (bcc), in which the moving element changes", "Diffusion of P along grain boundaries of Mo (bcc), in which the boundary changes", "Diffusion of P along the Σ3 (110) twist boundary of metals, in which the host changes"], "method": "Plane-wave PAW r²SCAN, at a cutoff of 450 eV, with no spin–orbit coupling, zero-point energy, tunnelling or entropy. The periodic cell has 156 sites and one defect, 9.5 Å from its images. Its size is fixed, as are the atoms at its second boundary, 15.6 Å away on one side and 13.5 Å on the other side. The perfect crystal's cell has 128 sites, and meshes that are about as dense. A learned potential proposed the defect's forms and the hops between them, some of several atoms at once, within about 4.5 Å of the boundary. An optimiser of ours then relaxed on r²SCAN's forces the forms that might be lowest, and the forms and saddles of the lowest routes, aiming at 0.03 eV/Å, on 4 k-points and with a Gaussian smearing of 0.25 eV. Those runs had no spin. It passed by those of the host's hops that the potential, corrected by the case's DFT results, put about 0.3 eV or more under their route's top. For some lesser hop it found only a path that stays under the route's top, and no saddle. Hops in which atoms pass from site to site in a ring round the cell were left out. Each relaxed hop was traced from end to end, in steps that move no atom by more than about 1 Å, so a short one may have no points but its ends and its top. No frequencies were calculated. Each energy is a single point on 23 k-points, with a search for lower electronic states, extrapolated from a smearing of 0.15 eV. There the program solves a few k-points and interpolates to the rest, and the search's trials take a coarser mesh. The other methods are such single points on r²SCAN's deciding structures, on 23 k-points, scaled to their own volume of Mo: PBEsol (300 eV, lengths × 0.9932) and RPBE (300 eV, lengths × 1.008). Lengths, charges and moments are r²SCAN's. A route is a chain of hops that carries P on without end, at least partly along the named direction, and its migration barrier is its highest point over that defect's lowest form. A guest and its vacancy or extra atom travel together, within about half the cell's width, so routes on which they part are left out. Each activation energy counts from the lowest state in its own cell, so where the boundary binds the mover it can have a higher one than the crystal and still carry more. An activation energy adds the cost of forming that defect from the lowest state of P in the same cell, with the host's atoms taken from or given to the perfect crystal.", "known_errors": "In random cases without a gap, a second search, twice as hard and on another potential, changed the easiest direction's value by 0.03 eV on average (2% of the mean value), and by over 0.1 eV in 4 of 32, and the other direction's by 0.02 eV on average (1% of the mean value), and by over 0.1 eV in 3 of 32. In tests, mostly of metals' grain boundaries, a new search in a cell of about twice the area changed the easiest direction's value by 0.15 eV on average (8% of the mean value), and by over 0.1 eV in 7 of 12, and the other direction's by 0.13 eV on average (6% of the mean value), and by over 0.1 eV in 3 of 11. One ordered boundary or interface at 0 K isn't a real one, which is more disordered and has many routes.", "lab_check": "This sort missed its lab check, of activation energies in metals. Differences between guests in one metal were off by 0.41 eV, or 148% of their measured size. Differences between metals' self-diffusion were off by 0.50 eV, or 54% of their measured size. Most guests' measurements are of the triple product, which includes segregation, and were compared with the route's top over the guest in the perfect crystal. The median of three of our higher-energy boundaries stood for a polycrystal. Each was taken in its easiest direction, though a real polycrystal needs the harder ones too.", "clean_boundary": {"method": "r²SCAN", "crystal": "bcc", "sigma": 3, "disorientation_deg": 60.0, "energy_J_m2": 0.673, "excess_volume_A": 0.07, "work_of_separation_J_m2": 5.39, "roomiest_hole_radius_A": 1.93, "roomiest_hole_radius_in_the_bulk_A": 1.76, "repeat_in_coincidence_cells": 1, "found_by": "A search of 2,604 trials on interatomic potentials, ranked by the learned PET-MAD, varied the grains' slide, the boundary's number of atoms and its repeat, at the crystal's composition. r²SCAN relaxed the lowest candidates, and this is the lowest of those that ended soundly, or the simplest that ties with it."}, "doubts": ["Some of these results are doubtful; see the notes after them."], "in_the_perfect_crystal": [{"defect": "P on a site", "searched": {"PET-MAD": {"starts": 5, "forms": 1}, "r²SCAN": {"forms": 1}}, "forms": [{"form": "A", "P": {"neighbours_A": {"Mo": [2.72, 2.72, 2.72, 2.72, 2.72, 2.72, 2.72, 2.72, 3.14, 3.14, 3.14, 3.14, 3.14, 3.14]}, "next_atom_beyond_those_A": 4.45, "Voronoi_volume_A3": 15.5, "from_the_nearest_Mo_site_A": 0.0, "Bader_charge_e": -1.04}, "over_the_lowest_form_eV": {"r²SCAN": 0.0}}], "lowest_form_over_the_lowest_state_of_P_here_eV": {"r²SCAN": 0.0, "PBEsol": 0.0, "RPBE": 0.0}}, {"defect": "P in place of Mo, with one Mo vacancy", "searched": {"PET-MAD": {"starts": 25, "forms": 6, "paths": 16}, "r²SCAN": {"forms": 2, "paths": 2}}, "forms": [{"form": "A", "P": {"neighbours_A": {"Mo": [2.65, 2.65, 2.66, 2.78, 2.78, 2.79, 2.88, 2.99, 2.99, 3.0, 3.25, 3.25, 3.25]}, "next_atom_beyond_those_A": 4.29, "Voronoi_volume_A3": 17.2, "from_the_nearest_Mo_site_A": 0.19, "Bader_charge_e": -0.99}, "emptiest_Mo_site_before_it_was_emptied": {"neighbours_A": {"Mo": [2.73, 2.73, 2.73, 2.73, 2.73, 2.73, 2.73, 2.73, 3.15, 3.15, 3.15, 3.15, 3.15, 3.15]}, "next_atom_beyond_those_A": 4.46, "Voronoi_volume_A3": 15.6}, "nearest_atom_to_that_site_now_A": 2.54, "P_to_that_A": 2.54, "over_the_lowest_form_eV": {"r²SCAN": 0.0}}, {"form": "B", "P": {"neighbours_A": {"Mo": [2.66, 2.66, 2.66, 2.66, 2.76, 2.76, 2.77, 2.77, 3.12, 3.13, 3.13, 3.13, 3.23]}, "next_atom_beyond_those_A": 4.37, "Voronoi_volume_A3": 15.7, "from_the_nearest_Mo_site_A": 0.08, "Bader_charge_e": -1.08}, "emptiest_Mo_site_before_it_was_emptied": {"neighbours_A": {"Mo": [2.73, 2.73, 2.73, 2.73, 2.73, 2.73, 2.73, 2.73, 3.15, 3.15, 3.15, 3.15, 3.15, 3.15]}, "next_atom_beyond_those_A": 4.46, "Voronoi_volume_A3": 15.6}, "nearest_atom_to_that_site_now_A": 2.7, "P_to_that_A": 3.07, "over_the_lowest_form_eV": {"r²SCAN": 0.15}}], "lowest_form_over_the_lowest_state_of_P_here_eV": {"r²SCAN": 2.67, "PBEsol": 2.69, "RPBE": 2.44}, "main_hops": [{"hop": 1, "between_forms": ["A", "A"], "atoms_that_move_A": [["P", 2.36]], "P_at_the_top": {"neighbours_A": {"Mo": [2.58, 2.58, 2.58, 2.58, 2.58, 2.59]}, "next_atom_beyond_those_A": 3.43, "Voronoi_volume_A3": 18.7, "Bader_charge_e": -0.85}, "top_over_its_two_ends_eV": {"r²SCAN": [0.28, 0.28]}, "top_over_the_lowest_form_eV": {"r²SCAN": 0.28}}, {"hop": 2, "between_forms": ["A", "B"], "atoms_that_move_A": [["Mo", 2.67]], "Mo_at_the_top": {"neighbours_A": {"Mo": [2.62, 2.62, 2.72, 2.73, 2.74], "P": [2.62]}, "next_atom_beyond_those_A": 3.14, "Voronoi_volume_A3": 19.2, "Bader_charge_e": 0.23}, "top_over_its_two_ends_eV": {"r²SCAN": [1.37, 1.22]}, "top_over_the_lowest_form_eV": {"r²SCAN": 1.37}}], "lowest_route_in_any_direction": {"hops_in_a_repeat": 5, "repeat_A": 2.74, "highest_hop": 2, "migration_barrier_eV": {"r²SCAN": 1.37, "PBEsol": 1.21, "RPBE": 1.18}}}, {"defect": "P as an interstitial, or on a site beside an interstitial Mo atom", "searched": {"PET-MAD": {"starts": 39, "forms": 2, "paths": 25}, "r²SCAN": {"forms": 1, "paths": 1}}, "forms": [{"form": "A", "P": {"neighbours_A": {"Mo": [2.16, 2.16, 2.31, 2.31, 2.31, 2.31]}, "next_atom_beyond_those_A": 3.55, "Voronoi_volume_A3": 11.5, "from_the_nearest_Mo_site_A": 1.58, "Bader_charge_e": -1.06}, "over_the_lowest_form_eV": {"r²SCAN": 0.0}}], "lowest_form_over_the_lowest_state_of_P_here_eV": {"r²SCAN": 3.84, "PBEsol": 4.06, "RPBE": 3.55}, "main_hops": [{"hop": 1, "between_forms": ["A", "A"], "atoms_that_move_A": [["P", 1.57]], "P_at_the_top": {"neighbours_A": {"Mo": [2.19, 2.2, 2.2, 2.21, 2.74, 2.76, 2.78, 2.81]}, "next_atom_beyond_those_A": 3.65, "Voronoi_volume_A3": 12.1, "Bader_charge_e": -0.94}, "top_over_its_two_ends_eV": {"r²SCAN": [0.38, 0.38]}, "top_over_the_lowest_form_eV": {"r²SCAN": 0.38}}], "lowest_route_in_any_direction": {"hops_in_a_repeat": 2, "repeat_A": 3.15, "highest_hop": 1, "migration_barrier_eV": {"r²SCAN": 0.38, "PBEsol": 0.3, "RPBE": 0.31}}}], "at_the_boundary": [{"defect": "P on a site", "searched": {"PET-MAD": {"starts": 28, "forms": 12}, "r²SCAN": {"forms": 4}}, "forms": [{"form": "A", "P": {"height_A": 1.3, "neighbours_A": {"Mo": [2.57, 2.62, 2.63, 2.68, 2.69, 2.69, 2.78, 2.8, 2.99, 3.04, 3.09]}, "next_atom_beyond_those_A": 3.28, "Voronoi_volume_A3": 15.2, "from_the_nearest_Mo_site_A": 0.15, "Bader_charge_e": -1.06}, "over_the_lowest_form_eV": {"r²SCAN": 0.0}}, {"form": "B", "P": {"height_A": 1.32, "neighbours_A": {"Mo": [2.57, 2.63, 2.63, 2.67, 2.68, 2.68, 2.81, 2.83, 2.99, 3.06, 3.09, 3.26, 3.3]}, "next_atom_beyond_those_A": 3.95, "Voronoi_volume_A3": 15.2, "from_the_nearest_Mo_site_A": 0.15, "Bader_charge_e": -1.05}, "over_the_lowest_form_eV": {"r²SCAN": 0.03}}], "lowest_form_over_the_lowest_state_of_P_here_eV": {"r²SCAN": 0.0, "PBEsol": 0.0, "RPBE": 0.0}}, {"defect": "P in place of Mo, with one Mo vacancy", "searched": {"PET-MAD": {"starts": 292, "forms": 296, "paths": 969}, "r²SCAN": {"forms": 23, "paths": 16, "further_tops_looked_at": 54}}, "forms": [{"form": "A", "P": {"height_A": 0.89, "neighbours_A": {"Mo": [2.55, 2.56, 2.57, 2.62, 2.69, 2.79, 2.82]}, "next_atom_beyond_those_A": 3.12, "Voronoi_volume_A3": 18.1, "from_the_nearest_Mo_site_A": 1.2, "Bader_charge_e": -0.96}, "emptiest_Mo_site_before_it_was_emptied": {"height_A": 1.17, "neighbours_A": {"Mo": [2.7, 2.7, 2.7, 2.71, 2.73, 2.73, 2.74, 2.77, 3.13, 3.14, 3.15, 3.16, 3.22]}, "next_atom_beyond_those_A": 3.8, "Voronoi_volume_A3": 15.8}, "nearest_atom_to_that_site_now_A": 1.59, "P_to_that_A": 1.59, "over_the_lowest_form_eV": {"r²SCAN": 0.0}}, {"form": "B", "P": {"height_A": 0.9, "neighbours_A": {"Mo": [2.55, 2.56, 2.57, 2.63, 2.67, 2.77, 2.83]}, "next_atom_beyond_those_A": 3.16, "Voronoi_volume_A3": 18.1, "from_the_nearest_Mo_site_A": 1.14, "Bader_charge_e": -0.95}, "emptiest_Mo_site_before_it_was_emptied": {"height_A": 1.18, "neighbours_A": {"Mo": [2.7, 2.7, 2.7, 2.71, 2.73, 2.73, 2.75, 2.8, 3.12, 3.14, 3.14, 3.15, 3.16]}, "next_atom_beyond_those_A": 3.79, "Voronoi_volume_A3": 15.8}, "nearest_atom_to_that_site_now_A": 1.66, "P_to_that_A": 1.66, "over_the_lowest_form_eV": {"r²SCAN": 0.04}}, {"form": "C", "P": {"height_A": 0.92, "neighbours_A": {"Mo": [2.55, 2.56, 2.57, 2.62, 2.69, 2.8, 2.82]}, "next_atom_beyond_those_A": 3.11, "Voronoi_volume_A3": 18.1, "from_the_nearest_Mo_site_A": 1.19, "Bader_charge_e": -0.96}, "emptiest_Mo_site_before_it_was_emptied": {"height_A": 1.19, "neighbours_A": {"Mo": [2.7, 2.71, 2.71, 2.71, 2.73, 2.73, 2.74, 2.77, 3.13, 3.14, 3.15, 3.16, 3.22]}, "next_atom_beyond_those_A": 3.79, "Voronoi_volume_A3": 15.8}, "nearest_atom_to_that_site_now_A": 1.6, "P_to_that_A": 1.6, "over_the_lowest_form_eV": {"r²SCAN": 0.06}}, {"form": "D", "P": {"height_A": 0.94, "neighbours_A": {"Mo": [2.55, 2.56, 2.57, 2.63, 2.67, 2.77, 2.83]}, "next_atom_beyond_those_A": 3.18, "Voronoi_volume_A3": 18.1, "from_the_nearest_Mo_site_A": 1.15, "Bader_charge_e": -0.95}, "emptiest_Mo_site_before_it_was_emptied": {"height_A": 1.19, "neighbours_A": {"Mo": [2.7, 2.7, 2.71, 2.71, 2.73, 2.73, 2.75, 2.8, 3.12, 3.14, 3.14, 3.15, 3.16]}, "next_atom_beyond_those_A": 3.8, "Voronoi_volume_A3": 15.8}, "nearest_atom_to_that_site_now_A": 1.63, "P_to_that_A": 1.63, "over_the_lowest_form_eV": {"r²SCAN": 0.07}}, {"form": "E", "P": {"height_A": 1.2, "neighbours_A": {"Mo": [2.55, 2.58, 2.63, 2.76, 2.83, 2.83, 2.84, 2.87, 2.95, 3.15]}, "next_atom_beyond_those_A": 3.38, "Voronoi_volume_A3": 17.4, "from_the_nearest_Mo_site_A": 0.43, "Bader_charge_e": -0.99}, "emptiest_Mo_site_before_it_was_emptied": {"height_A": 1.19, "neighbours_A": {"Mo": [2.7, 2.7, 2.71, 2.71, 2.73, 2.73, 2.75, 2.8, 3.12, 3.14, 3.14, 3.15, 3.16]}, "next_atom_beyond_those_A": 3.8, "Voronoi_volume_A3": 15.8}, "nearest_atom_to_that_site_now_A": 2.27, "P_to_that_A": 2.27, "over_the_lowest_form_eV": {"r²SCAN": 0.11}}, {"form": "F", "P": {"height_A": 1.34, "neighbours_A": {"Mo": [2.54, 2.56, 2.59, 2.63, 2.7, 2.72, 2.77, 2.8, 2.98, 3.02]}, "next_atom_beyond_those_A": 3.27, "Voronoi_volume_A3": 15.1, "from_the_nearest_Mo_site_A": 0.18, "Bader_charge_e": -1.11}, "emptiest_Mo_site_before_it_was_emptied": {"height_A": 1.19, "neighbours_A": {"Mo": [2.7, 2.7, 2.71, 2.71, 2.73, 2.73, 2.75, 2.8, 3.12, 3.14, 3.14, 3.15, 3.16]}, "next_atom_beyond_those_A": 3.8, "Voronoi_volume_A3": 15.8}, "nearest_atom_to_that_site_now_A": 2.51, "P_to_that_A": 3.05, "over_the_lowest_form_eV": {"r²SCAN": 0.19}}, {"form": "G", "P": {"height_A": 1.33, "neighbours_A": {"Mo": [2.59, 2.61, 2.62, 2.71, 2.72, 2.74, 2.74, 2.95, 3.04, 3.12, 3.25, 3.35]}, "next_atom_beyond_those_A": 3.84, "Voronoi_volume_A3": 16.8, "from_the_nearest_Mo_site_A": 0.16, "Bader_charge_e": -1.03}, "emptiest_Mo_site_before_it_was_emptied": {"height_A": 1.19, "neighbours_A": {"Mo": [2.7, 2.71, 2.71, 2.71, 2.73, 2.73, 2.74, 2.77, 3.13, 3.14, 3.15, 3.16, 3.22]}, "next_atom_beyond_those_A": 3.79, "Voronoi_volume_A3": 15.8}, "nearest_atom_to_that_site_now_A": 2.57, "P_to_that_A": 2.78, "over_the_lowest_form_eV": {"r²SCAN": 0.22}}, {"form": "H", "P": {"height_A": 1.34, "neighbours_A": {"Mo": [2.57, 2.58, 2.59, 2.63, 2.63, 2.69, 2.77, 2.8, 2.95, 2.99]}, "next_atom_beyond_those_A": 3.31, "Voronoi_volume_A3": 15.0, "from_the_nearest_Mo_site_A": 0.23, "Bader_charge_e": -1.12}, "emptiest_Mo_site_before_it_was_emptied": {"height_A": 1.11, "neighbours_A": {"Mo": [2.73, 2.73, 2.74, 2.75, 2.75, 2.76, 2.77, 2.8, 3.14, 3.16, 3.16, 3.17, 3.18, 3.22]}, "next_atom_beyond_those_A": 4.46, "Voronoi_volume_A3": 16.1}, "nearest_atom_to_that_site_now_A": 2.51, "P_to_that_A": 3.27, "over_the_lowest_form_eV": {"r²SCAN": 0.72}}, {"form": "I", "P": {"height_A": 1.36, "neighbours_A": {"Mo": [2.55, 2.58, 2.59, 2.67, 2.7, 2.73, 2.79, 2.81, 3.05, 3.09]}, "next_atom_beyond_those_A": 3.27, "Voronoi_volume_A3": 15.5, "from_the_nearest_Mo_site_A": 0.19, "Bader_charge_e": -1.1}, "emptiest_Mo_site_before_it_was_emptied": {"height_A": 3.4, "neighbours_A": {"Mo": [2.71, 2.71, 2.72, 2.72, 2.73, 2.73, 2.73, 2.73, 3.12, 3.13, 3.14, 3.14, 3.15, 3.15]}, "next_atom_beyond_those_A": 4.44, "Voronoi_volume_A3": 15.5}, "nearest_atom_to_that_site_now_A": 2.66, "P_to_that_A": 2.98, "over_the_lowest_form_eV": {"r²SCAN": 0.78}}], "lowest_form_over_the_lowest_state_of_P_here_eV": {"r²SCAN": 2.18, "PBEsol": 2.29, "RPBE": 2.01}, "main_hops": [{"hop": 1, "between_forms": ["C", "F"], "atoms_that_move_A": [["Mo", 2.55], ["P", 1.59]], "P_at_the_top": {"height_A": 1.29, "neighbours_A": {"Mo": [2.58, 2.62, 2.62, 2.63, 2.66, 2.67, 2.74, 2.84, 2.89, 3.11]}, "next_atom_beyond_those_A": 3.37, "Voronoi_volume_A3": 15.5, "Bader_charge_e": -1.07}, "top_over_its_two_ends_eV": {"r²SCAN": [1.05, 0.92]}, "top_over_the_lowest_form_eV": {"r²SCAN": 1.11}}, {"hop": 2, "between_forms": ["one that isn't listed", "one that isn't listed"], "atoms_that_move_A": [["Mo", 2.36]], "Mo_at_the_top": {"height_A": 0.23, "neighbours_A": {"Mo": [2.56, 2.65, 2.71, 2.81, 2.86], "P": [2.68]}, "next_atom_beyond_those_A": 3.15, "Voronoi_volume_A3": 19.3, "Bader_charge_e": 0.26}, "top_over_the_lowest_form_eV": {"r²SCAN": 1.47}}, {"hop": 3, "between_forms": ["E", "I"], "atoms_that_move_A": [["Mo", 2.61]], "Mo_at_the_top": {"height_A": 2.48, "neighbours_A": {"P": [2.54], "Mo": [2.61, 2.64, 2.69, 2.72, 2.76]}, "next_atom_beyond_those_A": 3.13, "Voronoi_volume_A3": 18.8, "Bader_charge_e": 0.24}, "top_over_its_two_ends_eV": {"r²SCAN": [1.4, 0.73]}, "top_over_the_lowest_form_eV": {"r²SCAN": 1.5}}, {"hop": 4, "between_forms": ["G", "I"], "atoms_that_move_A": [["Mo", 2.6]], "Mo_at_the_top": {"height_A": 2.41, "neighbours_A": {"P": [2.56], "Mo": [2.6, 2.62, 2.67, 2.72, 2.75]}, "next_atom_beyond_those_A": 3.19, "Voronoi_volume_A3": 18.8, "Bader_charge_e": 0.22}, "top_over_its_two_ends_eV": {"r²SCAN": [1.3, 0.75]}, "top_over_the_lowest_form_eV": {"r²SCAN": 1.53}}, {"hop": 5, "between_forms": ["H", "B"], "atoms_that_move_A": [["Mo", 2.61], ["P", 1.35]], "P_at_the_top": {"height_A": 1.28, "neighbours_A": {"Mo": [2.55, 2.56, 2.58, 2.62, 2.66, 2.68, 2.69, 2.73, 2.98, 3.02]}, "next_atom_beyond_those_A": 3.25, "Voronoi_volume_A3": 14.8, "Bader_charge_e": -1.1}, "top_over_its_two_ends_eV": {"r²SCAN": [0.83, 1.51]}, "top_over_the_lowest_form_eV": {"r²SCAN": 1.55}}], "lowest_route_along_[1-12]": {"hops_in_a_repeat": 15, "repeat_A": {"[1-12]": 7.72, "[1-1-1]": 2.73}, "highest_hop": 5, "migration_barrier_eV": {"r²SCAN": 1.55, "PBEsol": 1.38, "RPBE": 1.38}}, "lowest_route_along_[1-1-1]": {"hops_in_a_repeat": 5, "repeat_A": {"[1-12]": 0.0, "[1-1-1]": 2.73}, "highest_hop": 4, "migration_barrier_eV": {"r²SCAN": 1.53, "PBEsol": 1.34, "RPBE": 1.34}}}, {"defect": "P as an interstitial, or on a site beside an interstitial Mo atom", "searched": {"PET-MAD": {"starts": 256, "forms": 73, "paths": 1044}, "r²SCAN": {"forms": 11, "paths": 20, "further_tops_looked_at": 17}}, "forms": [{"form": "A", "P": {"height_A": 0.32, "neighbours_A": {"Mo": [2.21, 2.24, 2.25, 2.34, 2.4, 2.46]}, "next_atom_beyond_those_A": 2.9, "Voronoi_volume_A3": 11.8, "from_the_nearest_Mo_site_A": 1.62, "Bader_charge_e": -1.13}, "over_the_lowest_form_eV": {"r²SCAN": 0.0}}, {"form": "B", "P": {"height_A": 0.35, "neighbours_A": {"Mo": [2.21, 2.24, 2.26, 2.34, 2.4, 2.46]}, "next_atom_beyond_those_A": 2.9, "Voronoi_volume_A3": 11.8, "from_the_nearest_Mo_site_A": 1.62, "Bader_charge_e": -1.13}, "over_the_lowest_form_eV": {"r²SCAN": 0.02}}, {"form": "C", "P": {"height_A": 0.33, "neighbours_A": {"Mo": [2.21, 2.25, 2.25, 2.36, 2.39, 2.47]}, "next_atom_beyond_those_A": 2.88, "Voronoi_volume_A3": 11.8, "from_the_nearest_Mo_site_A": 1.6, "Bader_charge_e": -1.13}, "over_the_lowest_form_eV": {"r²SCAN": 0.06}}, {"form": "D", "P": {"height_A": 0.36, "neighbours_A": {"Mo": [2.21, 2.24, 2.25, 2.36, 2.39, 2.46]}, "next_atom_beyond_those_A": 2.9, "Voronoi_volume_A3": 11.8, "from_the_nearest_Mo_site_A": 1.61, "Bader_charge_e": -1.13}, "over_the_lowest_form_eV": {"r²SCAN": 0.08}}, {"form": "E", "P": {"height_A": 1.11, "neighbours_A": {"Mo": [2.21, 2.21, 2.32, 2.32, 2.32, 2.33]}, "next_atom_beyond_those_A": 3.54, "Voronoi_volume_A3": 11.9, "from_the_nearest_Mo_site_A": 1.56, "Bader_charge_e": -1.09}, "over_the_lowest_form_eV": {"r²SCAN": 0.79}}, {"form": "F", "P": {"height_A": 0.38, "neighbours_A": {"Mo": [2.2, 2.22, 2.27, 2.34, 2.44, 2.49]}, "next_atom_beyond_those_A": 2.88, "Voronoi_volume_A3": 12.0, "from_the_nearest_Mo_site_A": 1.45, "Bader_charge_e": -1.1}, "host_atoms_well_off_their_sites": 1, "over_the_lowest_form_eV": {"r²SCAN": 1.0}}], "lowest_form_over_the_lowest_state_of_P_here_eV": {"r²SCAN": 1.94, "PBEsol": 2.09, "RPBE": 1.76}, "main_hops": [{"hop": 1, "between_forms": ["D", "E"], "atoms_that_move_A": [["P", 2.06]], "P_at_the_top": {"height_A": 0.12, "neighbours_A": {"Mo": [2.17, 2.24, 2.27, 2.28, 2.33]}, "next_atom_beyond_those_A": 2.66, "Voronoi_volume_A3": 12.1, "Bader_charge_e": -1.07}, "top_over_its_two_ends_eV": {"r²SCAN": [1.45, 0.75]}, "top_over_the_lowest_form_eV": {"r²SCAN": 1.54}}, {"hop": 2, "between_forms": ["C", "one that isn't listed"], "atoms_that_move_A": [["P", 2.04]], "P_at_the_top": {"height_A": 0.51, "neighbours_A": {"Mo": [2.18, 2.21, 2.22, 2.31]}, "next_atom_beyond_those_A": 2.72, "Voronoi_volume_A3": 12.7, "Bader_charge_e": -0.97}, "top_over_the_lowest_form_eV": {"r²SCAN": 1.55}}, {"hop": 3, "between_forms": ["F", "C"], "atoms_that_move_A": [["P", 1.92], ["Mo", 1.07], ["Mo", 0.8]], "P_at_the_top": {"height_A": 0.03, "neighbours_A": {"Mo": [2.17, 2.22, 2.23, 2.29, 2.47, 2.8, 2.81]}, "next_atom_beyond_those_A": 3.2, "Voronoi_volume_A3": 12.5, "Bader_charge_e": -0.98}, "top_over_its_two_ends_eV": {"r²SCAN": [0.76, 1.7]}, "top_over_the_lowest_form_eV": {"r²SCAN": 1.76}}], "lowest_route_along_[1-12]": {"hops_in_a_repeat": 10, "repeat_A": {"[1-12]": 7.72, "[1-1-1]": 0.0}, "highest_hop": 2, "migration_barrier_eV": {"r²SCAN": 1.55, "PBEsol": 1.56, "RPBE": 1.5}}, "lowest_route_along_[1-1-1]": {"hops_in_a_repeat": 3, "repeat_A": {"[1-12]": 0.0, "[1-1-1]": 2.73}, "highest_hop": 3, "migration_barrier_eV": {"r²SCAN": 1.76, "PBEsol": 1.78, "RPBE": 1.66}}}], "result": {"in the perfect crystal": {"carried_in_r²SCAN_by": "P in place of Mo, with one Mo vacancy", "activation_energy_eV": {"r²SCAN": 4.04, "PBEsol": 3.9, "RPBE": 3.62}}, "along [1-12]": {"carried_in_r²SCAN_by": "P as an interstitial, or on a site beside an interstitial Mo atom", "activation_energy_eV": {"r²SCAN": 3.48, "PBEsol": 3.65, "RPBE": 3.25}}, "along [1-1-1]": {"carried_in_r²SCAN_by": "P as an interstitial, or on a site beside an interstitial Mo atom", "activation_energy_eV": {"r²SCAN": 3.7, "PBEsol": 3.64, "RPBE": 3.34}}, "segregation_energy_eV_negative_if_bound": {"r²SCAN": -0.43, "PBEsol": -0.38, "RPBE": -0.41}, "easiest_top_over_the_lowest_state_in_the_perfect_crystal_eV": {"r²SCAN": 3.05, "PBEsol": 3.26, "RPBE": 2.84}, "easiest_direction_less_the_perfect_crystal_eV": {"r²SCAN": -0.56, "PBEsol": -0.26, "RPBE": -0.37}, "agreement": "The methods agree on the sign. In r²SCAN, PBEsol and RPBE the activation energy is lower along the boundary. They span 0.30 eV, or 54% of the largest.", "with_the_segregation_energy_counted": {"about": "That difference plus the segregation energy is the change in the activation energy of the flux of P, while it's dilute and in equilibrium with the perfect crystal. A strongly bound one soon fills its sites, and then gains less.", "easiest_direction_less_the_perfect_crystal_eV": {"r²SCAN": -0.99, "PBEsol": -0.64, "RPBE": -0.77}, "agreement": "The methods agree on the sign. In r²SCAN, PBEsol and RPBE that flux has a lower activation energy along the boundary. They span 0.35 eV, or 35% of the largest."}, "log10_rates": {"about": "The common logarithm of (kT/h) exp(−E/kT), per second, with that activation energy as E. The prefactor is assumed, and entropies and correlation are left out, so it may be off by a few powers of ten.", "at_100_C": {"easiest direction": {"r²SCAN": -34.1, "PBEsol": -36.3, "RPBE": -31.0, "spread": 5.3}, "perfect crystal": {"r²SCAN": -41.7, "PBEsol": -39.8, "RPBE": -36.0, "spread": 5.7}}, "at_400_C": {"easiest direction": {"r²SCAN": -12.9, "PBEsol": -14.1, "RPBE": -11.2, "spread": 2.9}, "perfect crystal": {"r²SCAN": -17.1, "PBEsol": -16.1, "RPBE": -14.0, "spread": 3.1}}}}, "structures": {"of": "P as an interstitial, or on a site beside an interstitial Mo atom, at the boundary, relaxed in r²SCAN", "cell_A": [[7.7178, 5.4573, 0.0], [-7.7178, 5.4573, 0.0], [-1.2939, -1.0299, 29.1011]], "boundary_at_z_A": 14.55, "symbols": "Mo Mo Mo Mo Mo Mo Mo Mo Mo Mo Mo Mo Mo Mo Mo Mo Mo Mo Mo Mo Mo Mo Mo Mo Mo Mo Mo Mo Mo Mo Mo Mo Mo Mo Mo Mo Mo Mo Mo Mo Mo Mo Mo Mo Mo Mo Mo Mo Mo Mo Mo Mo Mo Mo Mo Mo Mo Mo Mo Mo Mo Mo Mo Mo Mo Mo Mo Mo Mo Mo Mo Mo Mo Mo Mo Mo Mo Mo Mo Mo Mo Mo Mo Mo Mo Mo Mo Mo Mo Mo Mo Mo Mo Mo Mo Mo Mo Mo Mo Mo Mo Mo Mo Mo Mo Mo Mo Mo Mo Mo Mo Mo Mo Mo Mo Mo Mo Mo Mo Mo Mo Mo Mo Mo Mo Mo Mo Mo Mo Mo Mo Mo Mo Mo Mo Mo Mo Mo Mo Mo Mo Mo Mo Mo Mo Mo Mo Mo Mo Mo Mo Mo Mo Mo Mo Mo P", "lowest_form_A": [[3.86, 1.38, 0.01], [6.44, 2.28, 0.08], [1.28, 0.44, 0.08], [3.84, 1.32, 26.81], [1.29, -0.52, 26.82], [6.42, 0.38, 26.88], [3.86, 4.11, 0.01], [6.44, 5.01, 0.08], [1.28, 3.16, 0.08], [3.84, 4.05, 26.81], [1.29, 2.2, 26.82], [6.42, 3.11, 26.88], [3.86, 6.83, 0.01], [6.44, 7.74, 0.08], [1.28, 5.89, 0.08], [3.84, 6.77, 26.81], [1.29, 4.93, 26.82], [6.42, 5.84, 26.88], [3.86, 9.56, 0.01], [6.44, 10.47, 0.08], [1.28, 8.62, 0.08], [3.84, 9.5, 26.81], [1.29, 7.66, 26.82], [6.42, 8.56, 26.88], [5.14, 0.46, 2.26], [2.57, 2.29, 2.26], [-0.01, 1.38, 2.28], [3.85, 1.39, 4.47], [1.27, 0.47, 4.48], [6.42, 2.3, 4.48], [5.12, 0.49, 6.7], [-0.02, 1.4, 6.7], [2.56, 2.31, 6.7], [1.25, 0.48, 8.91], [6.4, 2.32, 8.94], [3.84, 1.4, 8.92], [-0.05, 1.41, 11.13], [2.48, 2.36, 11.03], [5.11, 0.51, 11.19], [6.7, -0.58, 13.27], [1.18, 0.44, 13.36], [3.43, 1.7, 13.22], [0.02, 1.27, 15.7], [5.22, -0.76, 16.0], [2.62, 0.35, 15.72], [6.44, 0.37, 18.01], [1.3, -0.55, 17.94], [3.86, 1.25, 17.98], [0.01, 1.26, 20.19], [2.57, 0.36, 20.2], [5.15, -0.55, 20.2], [1.28, -0.54, 22.41], [3.86, 1.28, 22.42], [6.43, 0.37, 22.42], [2.57, 0.38, 24.62], [-0.01, 1.29, 24.63], [5.14, -0.53, 24.63], [5.14, 3.19, 2.26], [2.57, 5.02, 2.26], [-0.01, 4.1, 2.28], [3.85, 4.12, 4.47], [1.27, 3.2, 4.48], [6.42, 5.03, 4.48], [5.12, 3.22, 6.7], [-0.02, 4.13, 6.7], [2.56, 5.04, 6.7], [1.25, 3.23, 8.88], [6.4, 5.04, 8.93], [3.84, 4.15, 8.91], [0.0, 4.12, 11.06], [2.56, 5.07, 11.15], [5.11, 3.24, 11.15], [6.44, 2.4, 13.33], [1.24, 3.23, 13.37], [3.85, 4.26, 13.43], [0.04, 3.96, 15.75], [5.09, 2.31, 15.85], [2.56, 3.1, 15.78], [6.44, 3.1, 17.98], [1.3, 2.16, 17.98], [3.85, 4.01, 18.0], [0.0, 4.0, 20.19], [2.57, 3.08, 20.19], [5.14, 2.19, 20.2], [1.28, 2.19, 22.42], [3.86, 4.01, 22.42], [6.43, 3.1, 22.42], [2.57, 3.11, 24.62], [-0.01, 4.02, 24.63], [5.14, 2.2, 24.63], [5.14, 5.92, 2.26], [2.57, 7.75, 2.26], [-0.01, 6.83, 2.28], [3.85, 6.84, 4.48], [1.27, 5.93, 4.48], [6.42, 7.76, 4.48], [5.12, 5.95, 6.7], [-0.02, 6.86, 6.71], [2.56, 7.77, 6.7], [1.27, 5.97, 8.91], [6.4, 7.77, 8.91], [3.83, 6.87, 8.93], [-0.02, 6.87, 11.15], [2.55, 7.8, 11.16], [5.11, 5.97, 11.14], [6.41, 5.08, 13.36], [1.32, 6.0, 13.38], [3.84, 6.89, 13.42], [-0.04, 6.7, 15.68], [5.13, 4.94, 15.76], [2.56, 5.8, 15.78], [6.44, 5.8, 17.97], [1.28, 4.91, 17.99], [3.85, 6.72, 17.98], [-0.0, 6.74, 20.19], [2.56, 5.82, 20.19], [5.14, 4.91, 20.19], [1.28, 4.91, 22.42], [3.86, 6.74, 22.42], [6.43, 5.83, 22.42], [2.57, 5.84, 24.62], [-0.01, 6.75, 24.63], [5.14, 4.92, 24.63], [5.14, 8.65, 2.26], [2.57, 10.48, 2.26], [-0.01, 9.56, 2.28], [3.85, 9.57, 4.48], [1.27, 8.66, 4.48], [6.42, 10.49, 4.48], [5.12, 8.68, 6.7], [-0.02, 9.58, 6.7], [2.55, 10.49, 6.7], [1.26, 8.68, 8.93], [6.4, 10.51, 8.93], [3.84, 9.6, 8.94], [-0.03, 9.6, 11.13], [2.54, 10.52, 11.15], [5.12, 8.7, 11.16], [6.41, 7.73, 13.37], [1.26, 8.69, 13.38], [3.83, 9.58, 13.42], [-0.01, 9.46, 15.69], [5.14, 7.58, 15.76], [2.57, 8.51, 15.75], [6.47, 8.5, 18.02], [1.26, 7.63, 17.95], [3.83, 9.41, 18.03], [0.0, 9.46, 20.18], [2.56, 8.54, 20.19], [5.15, 7.63, 20.2], [1.28, 7.64, 22.41], [3.86, 9.47, 22.42], [6.43, 8.55, 22.42], [2.57, 8.57, 24.62], [-0.01, 9.48, 24.63], [5.14, 7.65, 24.63], [5.08, 0.63, 14.23]], "top_of_the_easiest_route_A": [[3.86, 1.38, 0.01], [6.44, 2.28, 0.08], [1.28, 0.44, 0.08], [3.84, 1.32, 26.81], [1.29, -0.52, 26.82], [6.42, 0.38, 26.88], [3.86, 4.11, 0.01], [6.44, 5.01, 0.08], [1.28, 3.16, 0.08], [3.84, 4.05, 26.81], [1.29, 2.2, 26.82], [6.42, 3.11, 26.88], [3.86, 6.83, 0.01], [6.44, 7.74, 0.08], [1.28, 5.89, 0.08], [3.84, 6.77, 26.81], [1.29, 4.93, 26.82], [6.42, 5.84, 26.88], [3.86, 9.56, 0.01], [6.44, 10.47, 0.08], [1.28, 8.62, 0.08], [3.84, 9.5, 26.81], [1.29, 7.66, 26.82], [6.42, 8.56, 26.88], [5.16, 0.42, 2.26], [2.59, 2.24, 2.26], [0.02, 1.33, 2.28], [3.89, 1.3, 4.48], [1.32, 0.39, 4.48], [6.46, 2.21, 4.48], [5.19, 0.36, 6.7], [0.04, 1.26, 6.7], [2.62, 2.18, 6.7], [1.34, 0.32, 8.92], [6.5, 2.15, 8.91], [3.92, 1.24, 8.91], [0.06, 1.21, 11.14], [2.65, 2.12, 11.11], [5.26, 0.26, 11.06], [6.52, -0.64, 13.34], [1.27, 0.3, 13.27], [4.07, 1.07, 13.13], [-0.02, 1.44, 15.71], [5.11, -0.34, 15.71], [2.3, -0.05, 15.65], [6.39, 0.52, 17.93], [1.26, -0.45, 18.02], [3.82, 1.44, 17.89], [-0.01, 1.39, 20.19], [2.57, 0.48, 20.18], [5.13, -0.41, 20.17], [1.28, -0.46, 22.41], [3.85, 1.36, 22.41], [6.42, 0.45, 22.41], [2.57, 0.42, 24.62], [-0.01, 1.34, 24.63], [5.14, -0.49, 24.63], [5.16, 3.15, 2.26], [2.59, 4.97, 2.26], [0.02, 4.06, 2.28], [3.89, 4.03, 4.48], [1.32, 3.11, 4.48], [6.46, 4.94, 4.48], [5.19, 3.09, 6.7], [0.05, 3.99, 6.7], [2.62, 4.9, 6.7], [1.35, 3.05, 8.93], [6.49, 4.88, 8.93], [3.92, 3.97, 8.93], [0.09, 3.92, 11.15], [2.65, 4.84, 11.18], [5.23, 3.04, 11.13], [6.56, 2.1, 13.31], [1.39, 2.95, 13.38], [3.91, 3.94, 13.44], [-0.09, 4.17, 15.7], [5.41, 2.6, 15.66], [2.43, 3.6, 15.97], [6.43, 3.23, 18.01], [1.27, 2.3, 17.96], [3.89, 4.18, 18.02], [-0.02, 4.12, 20.18], [2.56, 3.2, 20.19], [5.13, 2.29, 20.18], [1.28, 2.27, 22.41], [3.85, 4.09, 22.41], [6.42, 3.18, 22.42], [2.56, 3.15, 24.62], [-0.01, 4.06, 24.63], [5.14, 2.24, 24.63], [5.16, 5.88, 2.26], [2.59, 7.7, 2.26], [0.02, 6.78, 2.28], [3.89, 6.76, 4.48], [1.32, 5.84, 4.48], [6.46, 7.67, 4.48], [5.19, 5.82, 6.7], [0.05, 6.72, 6.7], [2.62, 7.63, 6.7], [1.35, 5.78, 8.93], [6.49, 7.6, 8.93], [3.91, 6.69, 8.94], [0.09, 6.66, 11.14], [2.64, 7.58, 11.17], [5.2, 5.75, 11.17], [6.47, 4.83, 13.39], [1.35, 5.71, 13.38], [3.92, 6.66, 13.42], [0.06, 6.81, 15.7], [5.14, 5.2, 15.78], [2.6, 6.03, 15.78], [6.45, 5.97, 17.97], [1.23, 5.09, 18.06], [3.88, 6.87, 18.04], [-0.02, 6.85, 20.21], [2.56, 5.94, 20.21], [5.15, 5.03, 20.22], [1.27, 4.99, 22.42], [3.85, 6.82, 22.42], [6.42, 5.91, 22.42], [2.57, 5.88, 24.62], [-0.01, 6.79, 24.63], [5.14, 4.97, 24.63], [5.16, 8.6, 2.26], [2.59, 10.43, 2.26], [0.02, 9.51, 2.28], [3.89, 9.48, 4.48], [1.32, 8.57, 4.48], [6.46, 10.4, 4.48], [5.19, 8.54, 6.7], [0.04, 9.45, 6.7], [2.62, 10.36, 6.7], [1.34, 8.51, 8.93], [6.5, 10.33, 8.91], [3.91, 9.41, 8.92], [0.06, 9.4, 11.14], [2.63, 10.29, 11.11], [5.21, 8.47, 11.15], [6.49, 7.58, 13.37], [1.36, 8.49, 13.4], [3.91, 9.36, 13.4], [-0.03, 9.54, 15.66], [5.2, 7.84, 15.76], [2.65, 8.49, 15.81], [6.42, 8.71, 17.98], [1.26, 7.76, 18.0], [3.85, 9.6, 17.96], [-0.01, 9.57, 20.21], [2.57, 8.66, 20.21], [5.14, 7.76, 20.19], [1.27, 7.72, 22.42], [3.85, 9.55, 22.41], [6.42, 8.64, 22.42], [2.57, 8.61, 24.62], [-0.01, 9.52, 24.63], [5.14, 7.7, 24.62], [3.32, 1.83, 15.06]]}, "notes_on_the_results": {"doubts": ["For P in place of Mo, with one Mo vacancy, at the boundary: at its highest point along [1-12] the two sides have sheared by 0.4 Å, which one defect couldn't do to a wide boundary, so that barrier may depend on the cell's width."]}, "run_times": ["search for forms and paths on the learned potential PET-MAD, 31 runs (127 to 157 atoms): 2 to 2,205 s each on 8 vCPUs (AMD EPYC, Intel Xeon).", "search for forms and paths on the learned potential PET-MAD, 2 runs (155 to 157 atoms): 4,696 to 6,729 s each on 16 vCPUs (AMD EPYC).", "force constants on the learned potential PET-MAD, from which DFT's optimiser starts, 30 runs (155 to 157 atoms): 42 to 288 s each on 8 vCPUs (AMD EPYC, Intel Xeon).", "r²SCAN relaxations of forms, paths and saddles in the DFT code, 37 runs (155 to 157 atoms): 14 to 248 s each on one H100.", "r²SCAN single point, with a search for lower electronic states, in the DFT code, 32 runs (127 to 157 atoms): 32 to 86 s each on one H100.", "PBEsol stresses of the perfect crystal, for its lattice, in the DFT code (1 atoms): 5 s on 16 vCPUs (AMD EPYC).", "PBEsol single point, with a search for lower electronic states, in the DFT code, 18 runs (127 to 157 atoms): 22 to 32 s each on one H100.", "RPBE stresses of the perfect crystal, for its lattice, in the DFT code (1 atoms): 4 s on 16 vCPUs (AMD EPYC).", "RPBE single point, with a search for lower electronic states, in the DFT code, 17 runs (127 to 157 atoms): 16 to 28 s each on one H100.", "r²SCAN single point, with a search for lower electronic states, in the DFT code (156 atoms): 59 s on one H200.", "RPBE single point, with a search for lower electronic states, in the DFT code (156 atoms): 25 s on one H200.", "r²SCAN relaxations of forms, paths and saddles in the DFT code, 7 runs (127 to 129 atoms): 489 to 1,175 s each on 8 vCPUs (AMD EPYC 9755).", "r²SCAN single point, with a search for lower electronic states, in the DFT code (128 atoms): 265 s on 16 vCPUs (AMD EPYC).", "PBEsol single point, with a search for lower electronic states, in the DFT code (128 atoms): 143 s on 16 vCPUs (AMD EPYC).", "RPBE single point, with a search for lower electronic states, in the DFT code (128 atoms): 108 s on 16 vCPUs (AMD EPYC)."]}